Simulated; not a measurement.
{"formula": "FePd", "space_group": "Pmma", "property": "magnetocrystalline anisotropy and orbital moments", "method": {"name": "r²SCAN with spin–orbit coupling, in the projected form, by second variation, summed by tetrahedra", "program": "dft", "known_error": "On 20 ferromagnetic metals in our tests, given their measured structures and orders, it had the measured easy direction for 16 and the anisotropy constant within a factor of two for 10, but another order can reverse its sign. r²SCAN has no unique form for spins that can tilt. On 60 random magnets with small cells, in the DFT code but with smearing, older PAW data and coarser k-meshes, the spin–orbit part in its multicollinear form, which we trust less, differed from the projected form's by a median of 21%, and had the other sign for 6. In the projected form, second variation came within 10% of self-consistent runs for 56 of the 58 of those that had both."}, "notes": ["The anisotropy field is 2K/M, the magnetic hardness is √(K/μ₀M²), and the bound on the energy product is for a coercivity as large as that field.", "The anisotropy is for 0 K, and includes the dipolar energy. We haven't tested the orbital moments against measurements.", "The remaining notes are on the crystal's structure and ground state.", "r²SCAN puts the magnetic metals Cr, Fe and Co too low in energy beside many of their compounds, so one that has been made can seem unstable, most of all where that element is among its competing phases.", "r²SCAN can give a metal moments that are too large, or that the real one lacks, and can choose the wrong order."], "caution": "The crystal's structure or ground state is in some doubt; see the notes after the results.", "structure": {"cell": {"a": 4.454, "b": 2.684, "c": 4.614}, "sites": [["Fe", "2e", 0.25, 0, 0.1856], ["Pd", "2f", 0.25, 0.5, 0.6884]], "relaxed_in": "r²SCAN", "starting_structure": "a calculated one from the Alexandria database"}, "values": {"anisotropy_constant_MJ_per_m3": 0.76, "anisotropy_energy_meV_per_magnetic_atom": 0.13, "easy_axis": "c", "hard_axis": "b", "direction_is_clear_of_the_k_point_error": true, "anisotropy_field_T": 1.3, "magnetic_hardness_parameter": 0.65, "bound_on_the_energy_product_kJ_per_m3": 448, "spin_magnetisation_T": 1.5, "orbital_moments_μB": {"spins along c": {"Fe": 0.073, "Pd": 0.035}, "spins along a": {"Fe": 0.066, "Pd": 0.036}}}, "measured": ["Measured on FePd (L1_0): magnetic anisotropy constant 1.8 MJ/m³ (298 K, uniaxial constant Ku).", "Measured on FePd (P4/mmm): magnetic anisotropy constant 1.8 MJ/m³.", "Measured on FePd (P4/mmm): saturation magnetisation 1.382 T."], "ground_state": {"method": "r²SCAN", "program": "dft", "energy_above_hull_meV_per_atom": 44, "magnetic_order": "ferromagnetic"}, "notes_on_the_results": {"notes": ["Spin–orbit coupling is added to the collinear state by second variation. In r²SCAN the spin moments within atomic spheres are Fe 3.32, Pd 0.37 μB. The magnetic atoms are taken to be those of Fe.", "The easiest direction is c. Spins along a cost 0.130 meV per magnetic atom more, and along b, the hardest, 0.220. The barrier between the first two is K = 0.76 MJ/m³, to within about 0.05 from the k-points and how they are summed.", "In meV per magnetic atom, the energy along a less that along c is made of +0.146 from spin–orbit coupling in second variation with smearing, −0.003 from removing the smearing and −0.013 from the dipolar fields between the atoms (without a sample's shape). Half the change in each element's spin–orbit energy is Fe +0.141, Pd +0.004. That splits what two elements cause together equally between them, and would add up to the first part if second order were exact.", "Orbital moments are means over a site's atoms, projected on orthogonalised (Löwdin) atomic orbitals, in second variation, and positive where parallel to the atom's spin.", "The dipolar part is summed over the spin density of the run without spin–orbit coupling. It leaves out each atom's field on itself, taking an atom to be all the points that lie nearest to it.", "In its projected form, r²SCAN sees the spin density only along the direction that is being tested, so a tilt of the spins away from that direction has no exchange field.", "The finest k-mesh has 5,488 points. The directions' energies are summed on it by tetrahedra, which have no smearing but converge more slowly with the k-mesh. The density, the spin and orbital moments and the elements' shares have a Gaussian smearing of 0.1 eV. The PAW data and the cutoff, of 561 eV, are the defaults of the DFT code.", "The remaining notes are on the crystal's structure and ground state.", "Another structure of this formula, one from the Materials Project in space group P4/mmm, lies 37 meV per atom below the crystal."]}, "run_times": {"this_property": ["r²SCAN single point (4 atoms, 686 k-points, spin-polarised): 14 s on 4 vCPUs (Intel Xeon).", "NumPy and SciPy, dipolar sum over the spin density: 1 s on 4 vCPUs (Intel Xeon).", "r²SCAN single point with force-theorem magnetic anisotropy, continued from the converged state (4 atoms, 686 k-points, 5,488-point k-mesh for the non-self-consistent bands, spin-polarised): 97 s on 4 vCPUs (Intel Xeon).", "Together these used 7.5 vCPU-minutes."]}}